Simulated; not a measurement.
{"formula": "Rb3Sc2HfTe6", "space_group": "C2/m", "property": "orbital make-up of the electronic states", "method": {"name": "r²SCAN+rVV10, with Löwdin's projections of the states", "program": "our DFT code", "known_error": "In our tests on 61 crystals, our DFT code and VASP agreed within 0.05 eV on a centre and 1 point on a share nine times in ten, but another choice of orbitals often changes a share by 10 to 60% of itself, and typically moves a centre by 0.1 eV, or by 0.3 for an early metal's d and 0.7 for a metal's p."}, "notes": ["Our DFT code projects the states on free atoms' orbitals, made orthogonal by Löwdin's method, and our own script averages over energy, so counts and shares are approximate.", "A shell's centre is the mean energy of the middle 80% of its filled states, over all its element's atoms, and its marks are the means around their 10% and 90% points. Its count includes its share of the bonds, so a formally empty shell has one too.", "Energies are from the Fermi level, and states are counted down to −17 eV. A shell may have gaps between its marks, so its centre is a mean and needn't be a level. Weight in a distant band can pull a mark far out, and the centre too.", "Densities of states are of both spins, and are converged to about 5%, except beside narrow peaks and in dips. Those at the Fermi level are averaged over about 0.1 eV, so beside a steep edge they take in its tail.", "The empty d shell of Rb isn't projected on, though those of Ca, Sr and Ba are. So the other atoms' figures take in part of that weight, and can read up to about a fifth higher than they would beside one of those three.", "The rest of the states lies in shells that aren't named, such as most elements' outer s, or in no orbital, as between the atoms. Most metals' empty p shells aren't projected on, so their neighbours' counts and shares take in part of that weight.", "The d shell of Sc is wide enough to take in part of the neighbours' states, so its weight in the filled states and at the Fermi level can be too high.", "These states are calculated without spin–orbit coupling, which would split Hf 5d, Rb 4p and Te 5p."], "structure": {"cell": {"a": 7.359, "b": 12.747, "c": 8.797, "beta": 106.19}, "sites": [["Rb", "2a", 0, 0, 0], ["Rb", "4g", 0, 0.3315, 0], ["Sc", "4h", 0, 0.1664, 0.5], ["Hf", "2d", 0, 0.5, 0.5], ["Te", "4i", 0.2355, 0, 0.694], ["Te", "8j", 0.2291, 0.3353, 0.6932]], "relaxed_in": "r²SCAN+rVV10", "starting_structure": "a calculated one from the Alexandria database"}, "values": {"filled_shells": {"Rb 4p": {"electrons_per_atom": 6.0, "centre_eV": -13.02, "lower_mark_eV": -13.3, "upper_mark_eV": -12.5}, "Sc 3d": {"electrons_per_atom": 1.7, "centre_eV": -3.14, "lower_mark_eV": null, "upper_mark_eV": -0.6}, "Hf 5d": {"electrons_per_atom": 2.8, "centre_eV": null, "lower_mark_eV": null, "upper_mark_eV": -1.0}, "Te 5s": {"electrons_per_atom": 1.8, "centre_eV": -11.86, "lower_mark_eV": -12.8, "upper_mark_eV": -11.0}, "Te 5p": {"electrons_per_atom": 4.8, "centre_eV": -3.49, "lower_mark_eV": -4.9, "upper_mark_eV": -2.3}}, "states_at_the_fermi_level_per_eV_per_atom": 0.45, "mean_states_per_eV_per_atom_in_ranges_from_the_fermi_level": {"−1.5 to 0 eV": 0.063, "−0.3 to 0 eV": 0.28, "0 to 0.3 eV": 0.58, "0 to 1.5 eV": 0.94}, "shares_at_the_fermi_level_percent": {"Sc 3d": 46, "Hf 5d": 34, "Te 5p": 8, "Te 5s": 1, "the rest": 12}, "states_at_the_fermi_level_per_eV_per_atom_of_its_element": {"Sc 3d": 1.25, "Hf 5d": 1.81, "Te 5s": 0.005, "Te 5p": 0.069}}, "ground_state": {"method": "r²SCAN+rVV10", "program": "our DFT code", "energy_above_hull_meV_per_atom": 21, "magnetic_order": "none"}, "notes_on_the_results": {"notes": ["Part of Hf 5d lies far down, among the s bands, which pull its lower mark down to −9.0 eV, and can pull its centre too, which comes out at −3.82 eV, so neither is given as a value.", "Part of Sc 3d lies far down, among the s bands, which pull its lower mark down to −7.5 eV, so that isn't given as a value.", "Within 1.5 eV of the Fermi level the density of states, per eV and atom and averaged over about 0.1 eV, is highest (2.58) at +1.20 eV. It stays above half of that from +1.02 to +1.33 eV. Unaveraged, it is under 0.002, as in a gap or a very light band, from about −1.33 to −0.33 eV.", "The remaining notes are on the crystal's structure and ground state.", "The ground state's Fermi level lies about 0.3 eV above a gap of about 1.0 eV, with 1 electron between them for every 12 atoms."]}, "run_times": {"this_property": ["Our DFT code, r²SCAN+rVV10 single point with density of states (12 atoms, 180 k-points, 968-point k-mesh for the density of states): 1.8 min on 16 vCPUs (Intel Xeon)."]}}